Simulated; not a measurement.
{"material": "P6₃/mmc NiSb(10-10) on P6₃/mcm Y₅Si₃(10-10)", "family": "joints between two conductors", "design": {"substrate": "Y5Si3", "film": "NiSb", "fit": 1}, "method": "One abrupt interface between two stoichiometric slabs in vacuum, at 0 K, with the film strained to the substrate. Indices are on the axes of each space group's standard setting. Each crystal was relaxed beforehand in r²SCAN+rVV10 in VASP. The learned potential PET-MAD ranked its faces and endings, and with D3 chose the arrangement, and but for magnetic metals and some other magnets set the film's thinning and inner displacements and each slab's far face, which DFT holds as they are. r²SCAN+rVV10 in our DFT code (PAW, 480 eV, dipole correction) relaxed up to 6 Å on each side of the interface, and the same atoms of each slab alone, for up to three pairs of endings. The values are those of the pair with the highest work of separation less the cost of its two cuts, which is the potential's less what the bare slabs gain in DFT.", "check_against_measurements": {"summary": "The works were compared with published values for 30 pairs. The 6 pairs of solid elements, whose values rest on estimated surface energies, were 0.27 J/m² off (root mean square), but the 24 of a metal on a carbide, nitride or boride, mostly measured as liquid drops and then raised by 28% (the median by which the solid metals' calculated surface energies exceed their liquids' measured surface tensions), were 1.3 J/m² too high on average, and their differences hardly beat predicting none (1.15 against 1.26 J/m²). The work functions of 41 faces, nearly all of elements, were 0.31 eV off, and 0.11 eV too low on average. Works between other compounds, and the distance, are unchecked. About a fifth of the library was added after this comparison: most of its magnets, ordered alloys and semimetals, every crystal of over 24 atoms, and those with Pr, Nd or a noble gas.", "properties": {"work of separation": {"bar": "missed, with an error in a change of 1.18 J/m², against a bar of 0.45 and 1.44 for predicting no change", "least_change_taken_as_resolved": "1.45 J/m²"}, "contact potential": {"bar": "missed, with an error in a change of 0.41 eV, against a bar of 0.30 and 0.82 for predicting no change", "least_change_taken_as_resolved": "0.45 eV"}}}, "warnings": ["Nothing tests how far the two crystals would react in time, or whether this interface could be grown. Other faces, endings or oxygen contents can give very different values."], "substrate": {"formula": "Y5Si3", "space_group": "P6_3/mcm", "lattice_lengths_A": [8.437, 8.437, 6.378], "face": "(10-10)", "cells_in_the_ending": 1, "outer_planes_before_relaxing": "Y₂, Y₂ at 0.7 Å, Si₂ at 1.1 Å, Si₂ at 2.6 Å", "on_the_relaxed_bare_face": "each element's outermost atom lies at a depth of 0.0 Å for Y and 0.8 Å for Si", "bare_work_function_eV": 2.99}, "film": {"formula": "NiSb", "space_group": "P6_3/mmc", "lattice_lengths_A": [3.915, 3.915, 5.102], "face": "(10-10)", "cells_in_the_ending": 1, "outer_planes_before_relaxing": "Sb, Ni₂ at 1.1 Å, Sb at 2.3 Å", "on_the_relaxed_bare_face": "each element's outermost atom lies at a depth of 0.0 Å for Sb and 1.2 Å for Ni", "note": "The lattice lengths are the unstrained crystal's, and the bare levels the strained film's.", "bare_work_function_eV": 4.78}, "fit": "8 cells of NiSb(10-10) on 3 of Y₅Si₃(10-10), with [0001] along [1-213], in 161.4 Å² and 224 atoms; the film is strained by +5.0% and −3.8% in the plane and −0.2% along its normal", "values": {"work_of_separation_J_per_m2": 2.26, "shortest_distance_across_A": 2.74, "contact_potential_eV": 1.79}, "standard_errors": {}, "definitions": {"work_of_separation_J_per_m2": "The energy to part the interface into two relaxed slabs, with the film still strained.", "shortest_distance_across_A": "The shortest distance between an atom of the substrate and one of the film.", "contact_potential_eV": "The film's work function less the substrate's, on the bare faces that join."}, "search": ["the learned potential PET-MAD, with D3's dispersion, relaxed 30 placings of 3 pairs of endings, and has a work of separation of 2.37 J/m² for this one", "Y₅Si₃ ends, before relaxing and in one cell of its face, in Y₂, Y₂ at 0.7 Å, Si₂ at 1.1 Å, Si₂ at 2.6 Å", "NiSb ends, before relaxing and in one cell of its face, in Sb, Ni₂ at 1.1 Å, Sb at 2.3 Å"], "other_endings": ["in the same DFT with Y₅Si₃ ending in Y₂Si₂, Y₂ at 1.8 Å, Y₂ at 2.4 Å, Si₂ at 2.9 Å, which ranks 0.18 J/m² behind: contact potential +1.71 eV and work of separation 2.08 J/m², with a bare work function of 3.07 eV for Y₅Si₃ and Ni–Si nearest across (its joined cell's furthest atom, of Sb, moved 1.50 Å; less sure, for a rearranged joined cell)", "in the same DFT with Y₅Si₃ ending in Si₂, Y₂ at 0.4 Å, Y₂ at 1.1 Å, Y₂Si₂ at 2.9 Å, which ranks 0.56 J/m² behind: contact potential +0.44 eV and work of separation 1.72 J/m², with a bare work function of 4.34 eV for Y₅Si₃ and Sb–Si nearest across (its joined cell's furthest atom, of Y, moved 0.88 Å)"], "bonding": "shortest distance across 2.74 Å (Ni–Y, the film's atom first); contacts within 1.17 times their covalent radii and 0.7 Å of both atoms' shortest: Ni–Y 11.2 per nm² at 2.74–3.38 Å, Sb–Si 1.2 per nm² at 2.78–2.79 Å, Sb–Y 14.2 per nm² at 2.92–3.54 Å", "structure": {"cell_A": [[6.378, 8.437, 0.0], [-12.756, 8.437, 0.0], [0.0, 0.0, 40.32]], "symbols": "Y Y Si Si Y Y Y Y Si Si Si Si Y Y Y Y Y Y Si Si Y Y Y Y Si Si Si Si Y Y Y Y Y Y Si Si Y Y Y Y Si Si Si Si Y Y Y Y Y Y Si Si Y Y Y Y Si Si Si Si Y Y Y Y Y Y Si Si Y Y Y Y Si Si Si Si Y Y Y Y Y Y Si Si Y Y Y Y Si Si Si Si Y Y Y Y Sb Ni Ni Sb Sb Ni Ni Sb Sb Ni Ni Sb Sb Ni Ni Sb Sb Ni Ni Sb Sb Ni Ni Sb Sb Ni Ni Sb Sb Ni Ni Sb Sb Ni Ni Sb Sb Ni Ni Sb Sb Ni Ni Sb Sb Ni Ni Sb Sb Ni Ni Sb Sb Ni Ni Sb Sb Ni Ni Sb Sb Ni Ni Sb Sb Ni Ni Sb Sb Ni Ni Sb Sb Ni Ni Sb Sb Ni Ni Sb Sb Ni Ni Sb Sb Ni Ni Sb Sb Ni Ni Sb Sb Ni Ni Sb Sb Ni Ni Sb Sb Ni Ni Sb Sb Ni Ni Sb Sb Ni Ni Sb Sb Ni Ni Sb Sb Ni Ni Sb Sb Ni Ni Sb Sb Ni Ni Sb", "substrate_atoms": 96, "positions_from_the_learned_potential_A": [[-4.8, 10.84, 6.79], [-7.97, 6.04, 6.79], [-4.79, 13.65, 6.99], [-1.6, 11.65, 6.98], [-11.16, 7.4, 8.63], [-1.6, 9.47, 8.63], [-3.19, 12.66, 9.32], [-6.38, 12.65, 9.33], [-7.97, 6.79, 9.62], [-4.78, 10.08, 9.61], [-4.78, 14.33, 11.29], [-1.59, 10.98, 11.29], [-9.57, 8.44, 11.7], [-6.38, 16.87, 11.7], [-1.59, 13.68, 12.36], [-4.78, 11.63, 12.36], [-4.78, 14.71, 14.14], [-1.59, 10.6, 14.14], [-4.78, 9.33, 14.14], [-7.97, 7.54, 14.14], [-5.08, 11.67, 15.8], [-7.68, 5.21, 15.81], [-3.18, 8.56, 16.5], [-6.38, 8.44, 16.38], [-1.12, 10.84, 17.18], [-5.26, 14.47, 17.18], [-4.81, 10.05, 18.29], [-7.94, 6.83, 18.3], [-3.19, 12.66, 18.08], [-6.07, 12.42, 19.34], [-2.24, 9.53, 19.82], [-10.52, 7.34, 19.84], [1.58, 2.4, 6.79], [-7.97, 14.47, 6.79], [1.59, 5.21, 6.99], [-7.98, 11.65, 6.98], [1.59, 7.4, 8.63], [-7.97, 9.47, 8.63], [-9.57, 12.66, 9.32], [0.0, 4.22, 9.33], [4.78, 6.79, 9.62], [-11.16, 10.08, 9.61], [1.59, 5.89, 11.29], [-7.97, 10.98, 11.29], [3.19, 8.44, 11.7], [0.0, 8.44, 11.7], [-7.97, 13.68, 12.36], [1.59, 3.19, 12.36], [1.59, 6.27, 14.14], [-7.97, 10.6, 14.14], [-11.16, 9.33, 14.14], [4.78, 7.54, 14.14], [1.89, 3.21, 15.89], [-7.99, 13.81, 16.03], [-9.57, 8.31, 16.5], [-0.0, 0.27, 16.56], [-7.96, 11.1, 16.91], [1.91, 5.94, 17.12], [-10.87, 10.13, 18.48], [-7.23, 15.21, 18.5], [3.33, 4.72, 19.52], [0.01, 4.22, 18.3], [-7.84, 9.54, 19.29], [0.59, 7.16, 20.06], [1.58, 10.84, 6.79], [-1.59, 6.04, 6.79], [-4.79, 5.21, 6.99], [-1.6, 3.22, 6.98], [-4.79, 7.4, 8.63], [4.78, 9.47, 8.63], [-3.19, 4.22, 9.32], [0.0, 12.65, 9.33], [-1.59, 6.79, 9.62], [1.6, 10.08, 9.61], [-4.78, 5.89, 11.29], [-1.59, 2.54, 11.29], [-3.19, 8.44, 11.7], [-6.38, 8.44, 11.7], [-1.59, 5.25, 12.36], [-4.78, 3.19, 12.36], [-4.78, 6.27, 14.14], [-1.59, 2.16, 14.14], [1.59, 9.33, 14.14], [-1.59, 7.54, 14.14], [1.62, 11.5, 16.03], [-1.89, 5.23, 15.89], [3.19, 8.44, 17.62], [0.0, 8.18, 16.57], [-1.91, 2.51, 17.13], [-4.79, 5.77, 16.92], [0.85, 10.1, 18.51], [-1.87, 6.74, 18.48], [-3.34, 3.75, 19.5], [-6.7, 4.45, 19.35], [-0.59, 1.3, 20.06], [-4.92, 7.34, 19.29], [3.21, 5.28, 33.53], [0.81, 5.34, 32.32], [2.41, 7.33, 32.32], [1.61, 9.5, 31.4], [1.61, 6.34, 30.15], [-0.79, 6.33, 29.07], [0.82, 8.46, 29.07], [3.21, 8.45, 27.93], [3.21, 5.28, 26.84], [0.81, 5.28, 25.73], [2.39, 7.4, 25.74], [1.66, 9.53, 24.61], [1.6, 6.35, 23.52], [2.38, 4.21, 22.39], [3.81, 6.34, 22.34], [3.19, 8.44, 20.89], [0.02, 1.06, 33.53], [4.0, 9.56, 32.32], [-0.78, 3.12, 32.32], [-1.58, 5.28, 31.4], [-1.58, 2.12, 30.15], [2.4, 10.55, 29.07], [-2.37, 4.24, 29.07], [0.02, 4.23, 27.93], [0.02, 1.06, 26.84], [4.02, 9.5, 25.74], [-0.78, 3.17, 25.72], [-1.59, 5.27, 24.62], [-1.58, 2.1, 23.51], [5.55, 8.38, 22.42], [0.73, 2.1, 22.47], [0.02, 4.23, 21.2], [0.02, 7.39, 33.53], [-2.38, 7.45, 32.32], [-0.78, 9.44, 32.32], [-1.58, 11.61, 31.4], [-1.58, 8.45, 30.15], [-3.98, 8.44, 29.07], [-2.37, 10.56, 29.07], [0.02, 10.56, 27.93], [0.02, 7.39, 26.84], [-2.36, 7.41, 25.71], [-0.77, 9.52, 25.73], [-1.55, 11.64, 24.6], [-1.53, 8.51, 23.47], [-0.7, 6.35, 22.47], [0.87, 8.5, 22.44], [0.33, 10.59, 21.19], [-3.17, 3.17, 33.53], [0.81, 11.67, 32.32], [-3.97, 5.23, 32.32], [-4.77, 7.39, 31.4], [-4.77, 4.23, 30.15], [-0.79, 12.66, 29.07], [-5.55, 6.35, 29.07], [-3.17, 6.34, 27.93], [-3.17, 3.17, 26.84], [0.84, 11.63, 25.7], [-3.97, 5.29, 25.72], [-4.73, 7.39, 24.54], [-4.71, 4.21, 23.45], [2.58, 10.55, 22.32], [-2.35, 4.24, 22.37], [-2.85, 6.42, 21.16], [-3.17, 9.5, 33.53], [-5.56, 9.56, 32.32], [-3.97, 11.55, 32.32], [-4.77, 13.72, 31.4], [-4.77, 10.56, 30.15], [-7.17, 10.55, 29.07], [-5.55, 12.67, 29.07], [-3.17, 12.67, 27.93], [-3.17, 9.5, 26.84], [-5.57, 9.51, 25.67], [-3.97, 11.59, 25.7], [-4.8, 13.69, 24.6], [-4.78, 10.56, 23.4], [-3.87, 8.46, 22.28], [-2.4, 10.63, 22.43], [-3.19, 12.66, 21.06], [-6.36, 5.28, 33.53], [-2.38, 13.77, 32.32], [-7.16, 7.33, 32.32], [-7.95, 9.5, 31.4], [-7.95, 6.34, 30.15], [-3.98, 14.76, 29.07], [-8.74, 8.46, 29.07], [-6.36, 8.45, 27.93], [-6.36, 5.28, 26.84], [-2.38, 13.74, 25.7], [-7.14, 7.39, 25.67], [-7.99, 9.5, 24.55], [-7.91, 6.34, 23.41], [-0.76, 12.62, 22.33], [-5.53, 6.26, 22.33], [-6.35, 8.46, 21.55], [-6.36, 11.61, 33.53], [-8.75, 11.67, 32.32], [-7.16, 13.66, 32.32], [4.8, 7.39, 31.4], [-7.95, 12.66, 30.15], [2.4, 4.22, 29.07], [4.01, 6.35, 29.07], [-6.36, 14.77, 27.93], [-6.36, 11.61, 26.84], [-8.76, 11.6, 25.72], [-7.18, 13.7, 25.71], [4.75, 7.36, 24.61], [-8.01, 12.68, 23.46], [-7.18, 10.64, 22.34], [-5.58, 12.72, 22.33], [-6.73, 14.71, 21.17], [-9.55, 7.39, 33.53], [-5.56, 15.88, 32.32], [-10.35, 9.44, 32.32], [1.61, 3.17, 31.4], [-11.14, 8.45, 30.15], [5.59, 8.44, 29.07], [0.82, 2.13, 29.07], [-9.55, 10.56, 27.93], [-9.55, 7.39, 26.84], [-5.58, 15.81, 25.73], [-10.36, 9.48, 25.71], [1.62, 3.17, 24.63], [-11.19, 8.38, 23.47], [-3.9, 14.7, 22.45], [-8.84, 8.44, 22.29], [-9.86, 10.48, 21.18]], "relaxed_positions_A": [[-4.8, 10.84, 6.79], [-7.97, 6.04, 6.79], [-4.79, 13.65, 6.99], [-1.6, 11.65, 6.98], [-11.16, 7.4, 8.63], [-1.6, 9.47, 8.63], [-3.19, 12.66, 9.32], [-6.38, 12.65, 9.33], [-7.97, 6.79, 9.62], [-4.78, 10.08, 9.61], [-4.78, 14.33, 11.29], [-1.59, 10.98, 11.29], [-9.57, 8.44, 11.7], [-6.38, 16.87, 11.7], [-1.59, 13.68, 12.36], [-4.78, 11.63, 12.36], [-4.78, 14.71, 14.14], [-1.59, 10.6, 14.14], [-4.78, 9.33, 14.14], [-7.97, 7.54, 14.14], [-5.08, 11.68, 15.84], [-7.67, 5.19, 15.84], [-3.16, 8.6, 16.5], [-6.38, 8.44, 16.4], [-1.12, 10.86, 17.19], [-5.26, 14.46, 17.2], [-4.78, 10.06, 18.3], [-7.97, 6.82, 18.31], [-3.19, 12.66, 18.14], [-6.12, 12.38, 19.35], [-2.18, 9.5, 19.85], [-10.58, 7.37, 19.88], [1.58, 2.4, 6.79], [-7.97, 14.47, 6.79], [1.59, 5.21, 6.99], [-7.98, 11.65, 6.98], [1.59, 7.4, 8.63], [-7.97, 9.47, 8.63], [-9.57, 12.66, 9.32], [0.0, 4.22, 9.33], [4.78, 6.79, 9.62], [-11.16, 10.08, 9.61], [1.59, 5.89, 11.29], [-7.97, 10.98, 11.29], [3.19, 8.44, 11.7], [0.0, 8.44, 11.7], [-7.97, 13.68, 12.36], [1.59, 3.19, 12.36], [1.59, 6.27, 14.14], [-7.97, 10.6, 14.14], [-11.16, 9.33, 14.14], [4.78, 7.54, 14.14], [1.92, 3.19, 15.94], [-8.01, 13.81, 16.03], [-9.6, 8.27, 16.5], [-0.01, 0.27, 16.56], [-7.96, 11.08, 16.94], [1.91, 5.94, 17.14], [-10.88, 10.11, 18.48], [-7.24, 15.2, 18.49], [3.33, 4.7, 19.49], [0.0, 4.22, 18.3], [-7.87, 9.48, 19.28], [0.62, 7.11, 20.05], [1.58, 10.84, 6.79], [-1.59, 6.04, 6.79], [-4.79, 5.21, 6.99], [-1.6, 3.22, 6.98], [-4.79, 7.4, 8.63], [4.78, 9.47, 8.63], [-3.19, 4.22, 9.32], [0.0, 12.65, 9.33], [-1.59, 6.79, 9.62], [1.6, 10.08, 9.61], [-4.78, 5.89, 11.29], [-1.59, 2.54, 11.29], [-3.19, 8.44, 11.7], [-6.38, 8.44, 11.7], [-1.59, 5.25, 12.36], [-4.78, 3.19, 12.36], [-4.78, 6.27, 14.14], [-1.59, 2.16, 14.14], [1.59, 9.33, 14.14], [-1.59, 7.54, 14.14], [1.63, 11.5, 16.03], [-1.92, 5.25, 15.93], [3.19, 8.44, 17.63], [0.01, 8.17, 16.56], [-1.91, 2.5, 17.14], [-4.8, 5.8, 16.94], [0.86, 10.11, 18.5], [-1.87, 6.76, 18.47], [-3.33, 3.75, 19.49], [-6.64, 4.49, 19.35], [-0.62, 1.34, 20.06], [-4.88, 7.39, 19.28], [3.2, 5.28, 33.58], [0.81, 5.34, 32.37], [2.41, 7.33, 32.37], [1.61, 9.5, 31.45], [1.61, 6.33, 30.2], [-0.79, 6.33, 29.12], [0.82, 8.45, 29.12], [3.2, 8.44, 27.98], [3.2, 5.28, 26.89], [0.81, 5.28, 25.76], [2.39, 7.4, 25.78], [1.67, 9.53, 24.59], [1.59, 6.36, 23.54], [2.35, 4.23, 22.41], [3.8, 6.34, 22.34], [3.19, 8.44, 20.94], [0.02, 1.06, 33.58], [4.0, 9.55, 32.37], [-0.78, 3.11, 32.37], [-1.58, 5.28, 31.45], [-1.58, 2.12, 30.2], [2.4, 10.54, 29.12], [-2.37, 4.24, 29.12], [0.02, 4.23, 27.98], [0.02, 1.06, 26.89], [4.01, 9.49, 25.78], [-0.78, 3.17, 25.76], [-1.59, 5.27, 24.64], [-1.57, 2.08, 23.53], [5.61, 8.38, 22.41], [0.75, 2.1, 22.48], [0.02, 4.23, 21.23], [0.02, 7.39, 33.58], [-2.38, 7.45, 32.37], [-0.78, 9.44, 32.37], [-1.58, 11.61, 31.45], [-1.58, 8.44, 30.2], [-3.98, 8.44, 29.12], [-2.37, 10.56, 29.12], [0.02, 10.55, 27.98], [0.02, 7.39, 26.89], [-2.35, 7.4, 25.76], [-0.76, 9.51, 25.75], [-1.54, 11.64, 24.62], [-1.55, 8.51, 23.49], [-0.72, 6.34, 22.48], [0.81, 8.5, 22.42], [0.37, 10.62, 21.2], [-3.17, 3.17, 33.58], [0.81, 11.66, 32.37], [-3.97, 5.22, 32.37], [-4.77, 7.39, 31.45], [-4.77, 4.23, 30.2], [-0.79, 12.65, 29.12], [-5.56, 6.34, 29.12], [-3.17, 6.34, 27.98], [-3.17, 3.17, 26.89], [0.84, 11.62, 25.74], [-3.96, 5.29, 25.76], [-4.71, 7.4, 24.59], [-4.71, 4.21, 23.48], [2.59, 10.55, 22.33], [-2.32, 4.22, 22.4], [-2.94, 6.36, 21.24], [-3.17, 9.5, 33.58], [-5.57, 9.55, 32.37], [-3.97, 11.55, 32.37], [-4.77, 13.72, 31.45], [-4.77, 10.55, 30.2], [-7.17, 10.54, 29.12], [-5.56, 12.67, 29.12], [-3.17, 12.66, 27.98], [-3.17, 9.5, 26.89], [-5.59, 9.51, 25.71], [-3.96, 11.6, 25.74], [-4.81, 13.68, 24.61], [-4.82, 10.57, 23.42], [-3.88, 8.43, 22.34], [-2.45, 10.64, 22.48], [-3.18, 12.66, 21.1], [-6.36, 5.28, 33.58], [-2.38, 13.77, 32.37], [-7.16, 7.33, 32.37], [-7.96, 9.5, 31.45], [-7.96, 6.33, 30.2], [-3.98, 14.76, 29.12], [-8.75, 8.45, 29.12], [-6.36, 8.44, 27.98], [-6.36, 5.28, 26.89], [-2.39, 13.73, 25.73], [-7.12, 7.39, 25.71], [-8.01, 9.49, 24.59], [-7.88, 6.34, 23.43], [-0.76, 12.6, 22.35], [-5.5, 6.29, 22.39], [-6.36, 8.45, 21.56], [-6.36, 11.61, 33.58], [-8.76, 11.66, 32.37], [-7.16, 13.66, 32.37], [4.8, 7.39, 31.45], [-7.96, 12.66, 30.2], [2.4, 4.22, 29.12], [4.01, 6.34, 29.12], [-6.36, 14.77, 27.98], [-6.36, 11.61, 26.89], [-8.77, 11.6, 25.76], [-7.18, 13.71, 25.74], [4.74, 7.36, 24.59], [-8.02, 12.68, 23.48], [-7.22, 10.61, 22.4], [-5.58, 12.74, 22.35], [-6.75, 14.69, 21.18], [-9.55, 7.39, 33.58], [-5.57, 15.88, 32.37], [-10.35, 9.44, 32.37], [1.61, 3.17, 31.45], [-11.15, 8.44, 30.2], [5.59, 8.44, 29.12], [0.82, 2.13, 29.12], [-9.55, 10.55, 27.98], [-9.55, 7.39, 26.89], [-5.59, 15.81, 25.75], [-10.37, 9.49, 25.75], [1.62, 3.18, 24.64], [-11.17, 8.38, 23.49], [-3.86, 14.69, 22.5], [-8.83, 8.46, 22.34], [-9.77, 10.53, 21.25]], "largest_force_eV_per_A": 0.017}, "run_times": ["structure search with the learned potential PET-MAD and D3 (224 atoms): 458 s on 16 vCPUs (AMD EPYC).", "r²SCAN+rVV10 relaxation of a slab in our DFT code, 7 runs (96 to 224 atoms): 75 to 1,201 s each on 16 vCPUs (AMD EPYC, Intel Xeon).", "r²SCAN+rVV10 single point of a slab in our DFT code, 3 runs (224 atoms): 413 to 691 s each on 60 vCPUs (Intel Xeon).", "r²SCAN+rVV10 single point of a slab in our DFT code, 4 runs (96 to 128 atoms): 82 to 250 s each on 16 vCPUs (AMD EPYC, Intel Xeon)."]}